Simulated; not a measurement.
{"formula": "La2Pd2Te", "space_group": "P4/mbm", "property": "electric field gradients and quadrupole couplings", "method": {"name": "r²SCAN+rVV10", "program": "our DFT code", "known_error": "In our tests on 74 crystals, 83 quadrupole couplings of various elements lay typically 10% from the measured ones, and within 25% four times in five, though small ones can be far off."}, "notes": ["The gradients are for atoms at rest. Vzz is the tensor's principal value of largest size. A coupling is the size of eQVzz/h, for the isotope's tabulated quadrupole moment Q (Stone, IAEA, INDC(NDS)-0833, 2021).", "Spin–orbit coupling is left out, which can move the gradients at and beside Te. In our tests it moved some heavy elements' by next to nothing, and Bi's in Bi₂Se₃ by over half.", "The gradient at Pd is what is left of large parts that cancel. In our repeats of gradients over 0.3 × 10²¹ V/m² that passed our other checks, our DFT code's and VASP's sizes differed by over a quarter at 3 of 36 sites of Pd and 12 of 55 of Pt."], "caution": "Some of these results are doubtful; see the notes after them.", "structure": {"cell": {"a": 7.896, "c": 3.949}, "sites": [["La", "4g", 0.1792, 0.6792, 0], ["Pd", "4h", 0.3779, 0.8779, 0.5], ["Te", "2b", 0, 0, 0.5]], "relaxed_in": "r²SCAN+rVV10", "starting_structure": "a calculated one from the Alexandria database"}, "values": {"sites": {"La": {"Vzz_1e21_V_per_m2": -6.59, "asymmetry": 0.58, "Vzz_axis": "at right angles to c", "isotope": "139La", "quadrupole_coupling_size_MHz": 32.8, "highest_NQR_line_MHz": 6.79}, "Pd": {"Vzz_1e21_V_per_m2": 8.87, "asymmetry": 0.38, "isotope": "105Pd", "quadrupole_coupling_size_MHz": 142, "highest_NQR_line_MHz": 41.3}, "Te": {"Vzz_1e21_V_per_m2": -26.3, "asymmetry": 0.0}}}, "ground_state": {"method": "r²SCAN+rVV10", "program": "our DFT code", "energy_above_hull_meV_per_atom": 99, "magnetic_order": "none"}, "notes_on_the_results": {"notes": ["At Pd and Te, a coarser mesh of k-points may change the gradient by up to a quarter, or by 0.04 × 10²¹ V/m² where it is small."]}, "run_times": {"this_property": ["Our DFT code, r²SCAN+rVV10 single point with electric field gradients, 2 runs (10 atoms): 13 s (704 k-points) and 20 s (1,664 k-points) on 16 vCPUs (AMD EPYC)."]}}